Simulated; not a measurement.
{"formula": "Zr3Au4Ge4", "space_group": "Pm", "property": "relaxed structure and formation energy", "method": {"name": "r²SCAN", "program": "our DFT code", "known_error": "On alloys and other crystals with few anions or none in our tests, it missed measured formation enthalpies by 0.05 eV per atom and volumes by 1.5% on average. Its competing phases and elements may have used any of our builds. Put on one zero, their energies agreed within 0.13 meV per atom in nine of ten, but about one magnetic run in fifty ended in another state."}, "notes": ["The values with spin–orbit coupling rest on a further run, with no atom moved. All the others leave it out. In our tests on six compounds, our DFT code and VASP differed by 0.01 eV per atom on average in the coupling's effect on the formation energy.", "The hull is built from a list of measured and predicted phases of these elements, in the same method. Most of those were relaxed by a learned potential and then loosely by DFT, which in a few left the potential's cell as it was.", "In our tests the cohesive energies of 22 transition metals missed by 0.4 eV per atom on average, and a compound carries its elements' errors in proportion.", "The states at the Fermi level are averaged over about 0.1 eV.", "A label such as Zr1 counts that element's sites, in the structure's order.", "The formation energy is relative to ω-Zr (lower in r²SCAN than its usual form), fcc Au and diamond Ge.", "Our list of phases has no other structure of this formula, so none was compared."], "structure": {"cell": {"a": 6.666, "b": 4.04, "c": 7.884, "beta": 89.76}, "sites": [["Zr", "1a", 0, 0, 0], ["Zr", "1a", 0.4936, 0, 0.1264], ["Zr", "1b", 0.5619, 0.5, 0.497], ["Au", "1a", 0.3851, 0, 0.7455], ["Au", "1a", 0.8757, 0, 0.3828], ["Au", "1b", 0.1791, 0.5, 0.2615], ["Au", "1b", 0.6753, 0.5, 0.862], ["Ge", "1a", 0.2806, 0, 0.4387], ["Ge", "1a", 0.824, 0, 0.6951], ["Ge", "1b", 0.2693, 0.5, 0.9338], ["Ge", "1b", 0.7753, 0.5, 0.1804]], "relaxed_in": "r²SCAN", "before_relaxation": {"source": "a calculated one from the Open Quantum Materials Database", "space_group": "Pm", "cell": {"a": 6.664, "b": 4.084, "c": 7.955, "beta": 90}, "sites": [["Zr", "1a", 0, 0, 0], ["Zr", "1a", 0.4949, 0, 0.1201], ["Zr", "1b", 0.5655, 0.5, 0.4924], ["Au", "1a", 0.3814, 0, 0.7399], ["Au", "1a", 0.8778, 0, 0.3799], ["Au", "1b", 0.1821, 0.5, 0.2555], ["Au", "1b", 0.6767, 0.5, 0.857], ["Ge", "1a", 0.2847, 0, 0.4319], ["Ge", "1a", 0.8282, 0, 0.6933], ["Ge", "1b", 0.2675, 0.5, 0.9265], ["Ge", "1b", 0.7748, 0.5, 0.1764]]}}, "values": {"formation_energy_eV_per_atom": -0.477, "energy_above_hull_meV_per_atom": 75, "cohesive_energy_eV_per_atom": 4.68, "band_gap_eV": 0.0, "states_at_fermi_level_per_eV_per_atom": 0.18, "unenhanced_sommerfeld_coefficient_mJ_per_K2_per_mol_of_atoms": 0.43, "density_g_per_cm3": 10.58, "volume_Å3_per_atom": 19.3, "magnetic_order": "none", "formation_energy_with_spin_orbit_eV_per_atom": -0.496, "band_gap_with_spin_orbit_eV": 0.0, "states_at_fermi_level_with_spin_orbit_per_eV_per_atom": 0.18, "dimensions_of_bonding": 3, "is_polar": true, "nearest_neighbours_Å": {"Au–Ge": 2.48, "Zr–Ge": 2.68}, "neighbours": {"Zr1": "5 Ge (1 at 2.68, 2 at 2.75 and 2 at 2.89 Å), 6 Au (3 at 3.13, 2 at 3.16 and 1 at 3.25 Å) and 2 Zr at 3.44 and 3.52 Å", "Zr2": "5 Ge (2 at 2.79, 1 at 2.84 and 2 at 2.94 Å), 6 Au at 3.09 to 3.26 Å and 4 Zr (1 at 3.44, 1 at 3.52 and 2 at 3.58 Å)", "Zr3": "5 Ge (2 at 2.80, 1 at 2.87 and 2 at 3.10 Å), 6 Au at 2.98 to 3.16 Å and 2 Zr at 3.58 Å", "Au1": "4 Ge (1 at 2.52, 2 at 2.62 and 1 at 2.95 Å), 2 Au at 2.95 Å and 4 Zr (2 at 3.05, 1 at 3.09 and 1 at 3.25 Å)", "Au2": "4 Ge (1 at 2.48, 2 at 2.66 and 1 at 2.74 Å), 2 Au at 3.01 Å and 4 Zr (2 at 3.04, 1 at 3.13 and 1 at 3.26 Å)", "Au3 and Au4": "4 Ge at 2.55 to 2.77 Å, 2 Au at 2.95 to 3.01 Å and 5 Zr at 2.98 to 3.16 Å", "Ge1": "4 Au (1 at 2.52, 2 at 2.55 and 1 at 2.74 Å) and 3 Zr (2 at 2.80 and 1 at 2.84 Å)", "Ge2": "4 Au (1 at 2.48, 2 at 2.60 and 1 at 2.95 Å) and 3 Zr (1 at 2.68 and 2 at 3.10 Å)", "Ge3": "4 Au (2 at 2.62, 1 at 2.65 and 1 at 2.76 Å) and 4 Zr (2 at 2.75 and 2 at 2.94 Å)", "Ge4": "4 Au (1 at 2.60, 2 at 2.66 and 1 at 2.77 Å) and 5 Zr (2 at 2.79, 1 at 2.87 and 2 at 2.89 Å)"}, "shortest_distances_of_other_pairs_Å": {"Ge–Ge": 3.65}, "lowest_mixture_of_other_formulas": [{"formula": "ZrGe2", "space_group": "Cmcm", "share_of_atoms": 0.545, "formation_energy_eV_per_atom": -0.625, "structure_is_from": "the Materials Project"}, {"formula": "ZrAu4", "space_group": "Pnma", "share_of_atoms": 0.455, "formation_energy_eV_per_atom": -0.464, "structure_is_from": "the Materials Project"}], "energy_above_that_mixture_meV_per_atom": 75}, "notes_on_the_results": {"notes": ["DFT reaches this structure both by itself and after a learned potential has taken the relaxation's first steps. No distortion of lower symmetry was looked for, except any that an order of spins or orbitals brings, so the crystal may be unstable against one.", "No lower state came from starting with parallel spins.", "It has no gap, as the valence and conduction bands overlap, by at least 0.22 eV.", "With spin–orbit coupling it has no gap, as the valence and conduction bands overlap by at least 0.19 eV. Without it there is none, as they overlap by at least 0.22 eV. The two overlaps come from different k-points, so a change in them needn't all be the coupling's."]}, "run_times": {"relaxation_and_ground_state": ["The learned potential PET-MAD, first guess at the structure, which DFT may not use (11 atoms): 18 s on 4 vCPUs (AMD EPYC).", "Our DFT code, r²SCAN single point, 3 runs (11 atoms): from 21 s (168 k-points, light settings) to 30 s (48 k-points, spin-polarised) on 4 vCPUs, summing to 73 s.", "Our DFT code, r²SCAN single point, 3 runs (11 atoms): from 9 s (168 k-points, spin-polarised, light settings) to 26 s (420 k-points) on 16 vCPUs, summing to 46 s.", "Our DFT code, r²SCAN relaxation, 2 runs (11 atoms): 10 s (72 k-points, 4 steps) and 26 s (192 k-points, 7 steps) on 16 vCPUs.", "Our DFT code, r²SCAN single point with band energies, 2 runs (11 atoms, 210 k-points): 8 s (bands at 20 k-points) and 35 s (bands at 294 k-points) on 16 vCPUs.", "Our DFT code, r²SCAN single point with band energies (11 atoms, 210 k-points, bands at 15 k-points): 45 s on 4 vCPUs (Intel Xeon).", "Our DFT code, r²SCAN single point with density of states (11 atoms, 96 k-points, 768-point k-mesh for the density of states): 46 s on 16 vCPUs (Intel Xeon).", "Our DFT code, r²SCAN+SOC single point with density of states (11 atoms, 96 k-points, 768-point k-mesh for the density of states): 53 s on 16 vCPUs (AMD EPYC).", "Our DFT code, r²SCAN+SOC single point with band energies (11 atoms, 96 k-points, bands at 15 k-points): 33 s on 16 vCPUs (Intel Xeon).", "Together these used 78 vCPU-minutes."]}}